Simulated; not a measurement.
{"formula": "Hf3Fe4Ge2Si2", "space_group": "Immm", "property": "magnetic ground state among collinear orders", "method": {"name": "r²SCAN", "program": "dft", "known_error": "On metals of V to Ni other than oxides and halides in our tests, it told rightly whether a magnet has a net moment or is an antiferromagnet in 82 of 96, made strong magnets' net moments 14% too large on average, and gave moments to 13 of 22 that have no magnetic order. Its competing phases and elements may have used any of our builds. Put on one zero, their energies agreed within 0.13 meV per atom in nine of ten, but about one magnetic run in fifty ended in another state."}, "notes": ["The moments are spins alone, and a site's is that within a sphere whose radius is about 0.4 of its atom's shortest bond.", "A label such as Hf2 counts that element's sites, in the structure's order.", "The values with spin–orbit coupling rest on a further run, with no atom moved and the spins started along c. All the others leave it out.", "r²SCAN puts the magnetic metals Cr, Fe and Co too low in energy beside many of their compounds, so one that has been made can seem unstable, most of all where that element is among its competing phases.", "Plain r²SCAN's moments in the antiferromagnetic metals that we tested were about right where the measured ones are large, but 1 to 2 μB too high where those are about 2 μB or less. Plain r²SCAN also gives moments, small or large, to many metals that have no magnetic order."], "caution": "Some of these results are doubtful; see the notes after them.", "values": {"magnetic_order": "antiferromagnetic", "kind_of_order_is_decided_in_this_method": true, "net_moment_μB_per_formula_unit": 0.0, "site_moments_μB": {"Hf2": [0.05, -0.05], "Fe": [2.17, -2.17]}, "with_spin_orbit": {"sizes_of_spin_moments_μB": {"Fe": 2.17}}, "without_it_on_the_same_k_points": {"sizes_of_spin_moments_μB": {"Fe": 2.17}}, "list_of_orders": [{"order": "parallel spins", "energy_meV_per_magnetic_atom": 0}, {"order": "the ground state's order (spins opposed in none of the Fe–Fe pairs at 2.51 Å, half at 2.72 Å, all at 4.08 Å, all at 4.61 Å and none at 4.64 Å)", "energy_meV_per_magnetic_atom": 4.8}, {"order": "spins opposed in none of the Fe–Fe pairs at 2.51 Å, half at 2.72 Å, all at 4.08 Å, all at 4.61 Å and all at 4.64 Å", "energy_meV_per_magnetic_atom": 9.2}, {"order": "spins opposed in none of the Fe–Fe pairs at 2.51 Å, 1/4 at 2.72 Å, none at 4.08 Å, half at 4.61 Å and half at 4.64 Å", "energy_meV_per_magnetic_atom": 29}, {"order": "spins opposed in all of the Fe–Fe pairs at 2.51 Å, none at 2.72 Å, all at 4.08 Å, all at 4.61 Å and all at 4.64 Å", "energy_meV_per_magnetic_atom": 118}]}, "structure": {"cell": {"a": 3.859, "b": 6.55, "c": 12.853}, "sites": [["Hf", "2a", 0, 0, 0], ["Hf", "4j", 0.5, 0, 0.3727], ["Fe", "8l", 0, 0.3125, 0.322], ["Ge", "4h", 0, 0.1996, 0.5], ["Si", "4i", 0, 0, 0.2208]], "relaxed_in": "r²SCAN", "starting_structure": "a calculated one from the Open Quantum Materials Database"}, "ground_state": {"method": "r²SCAN", "program": "dft", "energy_above_hull_meV_per_atom": 24}, "notes_on_the_results": {"notes": ["By their coarse meshes of k-points, the list's energies can be several meV off.", "Spins are parallel out to 2.46 Å, and opposed in half of the Fe–Fe pairs at 2.80 Å and in all at 3.86 Å. The spins form (110) layers 1.2 to 2.1 Å apart, two up and two down.", "This is the lowest state found from 24 collinear starts. The list's distances and energies, per Fe, are from rougher runs with fewer k-points, on the structure relaxed from parallel spins. With the two compared states relaxed and with the full k-points, this state lies 19.5 meV per Fe below parallel spins. The list leaves out further states, from +41 up.", "In its magnetic order, a distortion shifts atoms by up to 0.03 Å, which is averaged out in the structure that is given."]}}